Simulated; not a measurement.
{"formula": "TlInSe2", "space_group": "I4/mcm", "property": "the thermal expansion, the Grüneisen parameter, and the volume and bulk modulus when warm", "method": {"name": "quasi-harmonic phonons, starting from the crystal as relaxed in r²SCAN+rVV10", "program": "The DFT code; the learned potential PET-OMAD; the learned potential PET-MAD; the learned potential PET-OMat", "settings": {"functional": "PBEsol", "axes": false}, "run_in": "PBEsol", "in_general": "Phonons at a few wavevectors are calculated with the crystal pulled and pushed, after relaxing it in the chosen functional. Grüneisen's relation gives the expansion, at the volume of 0 K. Further anharmonicity and magnetic disorder are left out. For 50 simple crystals at 300 K, PBEsol and r²SCAN were typically 5–10% off measurement, and one time in ten a quarter off (Adachi, 2009; Corruccini and Gniewek, 1961; others). The DFT code gives the forces and stresses. Our own scripts take the compliance and the phonons by finite differences, and sum over the modes. Learned potentials, on structures that they relaxed, usually guide the choice of wavevectors and swelling.", "caveats": ["Here the full approximation takes each frequency as a straight line in the strain. In our test on seven cubic crystals, a fifth to a third of its rise over the first-order value came from that simplification."]}, "caution": "Some of these results are doubtful; see the notes after them.", "structure": {"cell": {"a": 8.06, "c": 6.859}, "sites": [["Tl", "4a", 0, 0, 0.25], ["In", "4b", 0, 0.5, 0.25], ["Se", "8h", 0.1736, 0.6736, 0]], "relaxed_in": "r²SCAN+rVV10", "starting_structure": "a measured one from the Crystallography Open Database"}, "values": {"mean_linear_thermal_expansion_at_300_K_by_PBEsol_in_10⁻⁶/K": null, "mean_linear_thermal_expansion_from_300_to_1000_K_by_PBEsol_in_10⁻⁶/K": null, "mean_Grüneisen_parameter_at_300_K_by_PBEsol": null, "thermal_pressure_coefficient_at_300_K_by_PBEsol_in_MPa/K": null, "Reuss_bulk_modulus_at_300_K_by_PBEsol_in_GPa": null, "heat_capacity_at_constant_pressure_at_300_K_by_PBEsol_in_J/(K·mol_of_atoms)": null, "volume_at_300_K_with_vibrations_by_PBEsol_in_Å³_per_atom": null, "mean_linear_thermal_expansion_at_300_K_in_the_full_quasi-harmonic_approximation_by_PBEsol_in_10⁻⁶/K": null, "share_of_the_positive_part_of_the_expansion_at_300_K_that_modes_with_a_negative_Grüneisen_parameter_cancel_by_PBEsol_in_%": null}, "notes_on_the_results": {"notes": ["Thermal expansion, quasi-harmonic to first order, in the DFT code with PBEsol, after relaxing the crystal again in that method, to 27.15 Å³ per atom. The expansion isn't settled, since some modes change so steeply with strain that the approximation fails by 300 K, as it does near a soft mode or in a very anharmonic crystal. The mode most at fault lies at 12 cm⁻¹, with 99% of its kinetic energy on Tl, and has a Grüneisen parameter of 12.7. Taken at face value it gives a mean linear coefficient of 32.3 × 10⁻⁶/K. The numbers that follow may be far off, and aren't counted as results. The phonons are frozen waves at 2 special wavevectors, in supercells of up to 16 atoms, with the crystal pulled and pushed by up to 0.8%. The wavevectors were chosen by the learned potential PET-OMAD, which gives 32.4 × 10⁻⁶/K for the mean coefficient, on a structure that the potential relaxed and DFT didn't.", "At 300 K the mean linear coefficient is 32.3 × 10⁻⁶/K. The mean coefficient is 30.4 at 100 K, 31.9 at 200 K, 32.4 at 400 K and 32.5 at 500 K. By 700 K its mean length has changed by over 1.7%, beyond which this first-order theory isn't trusted. At face value, and if the crystal stays solid, it gives 32.5 at 700 K, 32.5 at 1000 K, 32.6 at 1300 K and an average of 32.5 from 300 to 1000 K, which isn't counted as a result. The modes and the stiffness are kept as at 0 K, so a real crystal's coefficient usually rises further when hot.", "At 300 K the coefficient is the mean Grüneisen parameter, 1.88, times the heat capacity, 1.48 J/(K cm³), over three times the bulk modulus, 28.8 GPa by Reuss's bound, all at the volume that zero-point motion gives at 0 K. The first two multiply to the thermal pressure coefficient, by which the pressure rises at fixed volume: 2.79 MPa/K. The full quasi-harmonic approximation, which lets the crystal soften as it swells, gives 72.7 × 10⁻⁶/K, which differs by over 15%, and so isn't counted as a result. In our test on alkali halides it was, in PBEsol, 30 to 60% above measurement, and in r²SCAN 10 to 25%, while the first-order value was within 10% in both. Here the full approximation takes each frequency as a straight line in the strain. In our test on seven cubic crystals, a fifth to a third of its rise over the first-order value came from that simplification.", "The lowest third of the modes, at 37 cm⁻¹ on average and with 58% of their kinetic energy on Tl, have a Grüneisen parameter of 3.82, and add 22.3 × 10⁻⁶/K to the mean coefficient. For the middle third (80 cm⁻¹, 63% on Se) those are 1.32 and 7.6, and for the highest (183 cm⁻¹, 67% on Se) 0.42 and 2.3. Each parameter may be off by 0.4 or more. No mode at these wavevectors has a negative Grüneisen parameter.", "Zero-point motion changes the static crystal's volume by +0.37%, and warming to 300 K by a further +2.62%, which makes 27.97 Å³ per atom. That takes the bulk modulus from the static crystal's 29.3 GPa to 25.1. The heat capacity at 300 K is 24.3 J/(K·mol of atoms) at constant volume, and 25.6 at constant pressure.", "The calculated modes' frequencies follow, in cm⁻¹ at the volume of 0 K, with each one's Grüneisen parameter under an even pressure in brackets. At q = (1/2, 1/2, 0), which stands for 50.0% of the zone: 12 (13), 29 (5.75), 29 (6.51), 30 (2.99), 35 (4.45), 39 (2.40), 49 (1.89), 56 (0.10), 57 (2.11), 59 (0.83), 63 (0.11), 79 (2.82), 83 (2.00), 98 (1.23), 99 (1.46), 117 (0.03), 147 (0.37), 164 (0.56), 169 (0.68), 174 (0.38), 176 (0.34), 190 (0.37), 211 (0.38), 226 (0.40). At q = (1/2, 0, 1/2), which stands for 50.0% of the zone: 2 × 25 (4.62), 2 × 35 (3.29), 2 × 45 (1.84), 2 × 54 (2.33), 2 × 56 (1.36), 2 × 78 (0.95), 2 × 84 (1.85), 2 × 94 (1.06), 2 × 163 (0.27), 2 × 166 (0.63), 2 × 198 (0.39), 2 × 209 (0.35). Here q is in the reciprocal axes of the conventional cell.", "In DFT the crystal is stable at the wavevectors that were calculated, near the volume that zero-point motion gives it. It is stable throughout the zone in the learned potential PET-OMAD, on a structure that the potential relaxed and DFT didn't. But in the learned potentials PET-MAD and PET-OMat, which relax the structure in place of DFT, the crystal has imaginary modes of 11i and 10i cm⁻¹ at rest or under a slight strain. None of the distortions that DFT tried, frozen in with nothing relaxed, lowers its energy noticeably. If it has a very soft mode after all, DFT's wavevectors miss what that adds. Left out are defects, melting and other changes of phase, and any anharmonicity beyond the modes' shift with strain."], "on_the_method": {"caveats": ["The full quasi-harmonic approximation, which lets the crystal soften as it swells and here, as a simplification, takes each frequency as a straight line in the strain, gives 72.7 × 10⁻⁶/K, which differs by over 15%, and so isn't counted as a result. In our test on alkali halides it was, in PBEsol, 30 to 60% above measurement, and in r²SCAN 10 to 25%, while the first-order value was within 10% in both."]}}, "run_times": {"this_calculation": ["PBEsol single point, 19 runs: from 3 s (8 atoms, 45 k-points) to 78 s (24 atoms, 72 k-points) on 4 vCPUs (Intel Xeon), summing to 6.4 min.", "PBEsol single point, 20 runs (16 atoms, 140 k-points): 17 to 41 s each on 16 vCPUs, summing to 8.5 min.", "PBEsol relaxation, 2 runs (8 atoms): 15 s (192 k-points, 2 steps) and 25 s (5×5×5 k-mesh, 6 steps) on 4 vCPUs (Intel Xeon).", "The learned potential PET-OMAD, relaxation, and quasi-harmonic phonons in supercells (8-atom unit cell): 74 s on 4 vCPUs (AMD EPYC).", "The learned potential PET-MAD, relaxation, and quasi-harmonic phonons in supercells (8-atom unit cell): 87 s on 4 vCPUs (AMD EPYC).", "The learned potential PET-OMat, relaxation, and quasi-harmonic phonons in supercells (8-atom unit cell): 76 s on 4 vCPUs (AMD EPYC).", "The learned potential PET-MAD, search for soft phonons and shears in small supercells, with nothing relaxed (8-atom unit cell, 9 irreducible q-points): 26 s on 4 vCPUs (AMD EPYC).", "The learned potential PET-OMat, search for soft phonons and shears in small supercells, with nothing relaxed (8-atom unit cell, 9 irreducible q-points): 24 s on 4 vCPUs (AMD EPYC).", "Together these used 3.1 vCPU-hours."]}}